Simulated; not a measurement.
{"series": "RhCl(CO)*, on the clean faces of conductors", "what_changes": "the face", "about": "These values are gathered from the members' own records, and the series may have further members that aren't given here. A pair of members is compared in the methods that have both. The methods disagree on it if two put it in opposite orders, each by more than any stated margin, and it's otherwise too close to tell if one is within that margin. Signs are counted likewise. A percentage is null where the mean size is within the margin. Agreement between methods doesn't show that they're right.", "quantities": [{"quantity": "the energy of Rh(solid) + CH4(g) + H2O(g) + HCl(g) → RhCl(CO)* + 3.5 H2(g), in eV", "methods_and_checks": ["Plane-wave PAW DFT. rev-vdW-DF2 made the structures and vibrations, from starts that learned potentials proposed, and r²SCAN+rVV10, optB88-vdW and RPBE are single points on those structures. optB88-vdW is close kin to rev-vdW-DF2, so their agreement shows little, and RPBE has no dispersion, so it binds large fragments too weakly. A star marks what is adsorbed. Each fragment is alone in its cell on a clean face, where a film that grows is crowded and rough. Energies are electronic, with no zero-point energy unless they say so. Against 9 binding energies of H, O and small molecules on Ru, Rh and Ir, derived from measurements, the mean absolute error was 0.33 eV (29% of the mean size) in rev-vdW-DF2, 0.49 (43%) in r²SCAN+rVV10, 0.33 (29%) in optB88-vdW and 0.29 (25%) in RPBE. In rev-vdW-DF2, all of them were too strong. RPBE's error is mostly that of NH₃ and two alkanes, which it binds too weakly or not at all. In rev-vdW-DF2, 7 differences between them of over 0.2 eV (0.61 on average) were 25% off, and 100% had the right sign. So rev-vdW-DF2 missed our pass mark (0.2 eV and 25%, with differences under 50% off and 85% right in sign). Trends between faces are barely tested. No measured case had a halogen, a precursor or a large ligand, or was on Mo or a compound. In all 26 whole reactions that were checked against tabulated enthalpies (of metal halides, carbonyls and RuO₄), all four methods put the way from the gaseous precursor to the film too far uphill, by a mean 1.6 to 1.9 eV a molecule (47% to 57% of the mean size). Their spread doesn't show this error, and how it's shared among the steps is unknown."], "members": [{"member": "MnP-type RhSi(011)", "note": "In DFT 1 of its 5 starts didn't stay whole, and the lowest of those became Rh(CO)* + Cl*, so this minimum may be a high and short-lived one, whose energy is no guide to how strongly the face binds it.", "rev-vdW-DF2": 0.16, "r²SCAN+rVV10": 0.28, "optB88-vdW": 0.0, "RPBE": 0.81}, {"member": "Rh(100)", "rev-vdW-DF2": 0.04, "r²SCAN+rVV10": -0.02, "optB88-vdW": -0.12, "RPBE": 0.74}, {"member": "Rh(111)", "rev-vdW-DF2": 0.42, "r²SCAN+rVV10": 0.37, "optB88-vdW": 0.25, "RPBE": 1.13}, {"member": "Rh(211)", "rev-vdW-DF2": -0.44, "r²SCAN+rVV10": -0.54, "optB88-vdW": -0.52, "RPBE": 0.43}, {"member": "RhAl(110)", "rev-vdW-DF2": 0.15, "r²SCAN+rVV10": 0.22, "optB88-vdW": -0.02, "RPBE": 0.76}], "agreement": {"margin": 0.05, "all methods but RPBE": {"on_each_member's_sign": {"agree": 2, "disagree": 0, "too_close_to_tell": 3}, "on_each_pair's_order": {"agree": 9, "disagree": 0, "too_close_to_tell": 1}}, "all methods": {"on_each_member's_sign": {"agree": 1, "disagree": 2, "too_close_to_tell": 2}, "on_each_pair's_order": {"agree": 8, "disagree": 0, "too_close_to_tell": 2}}, "r²SCAN+rVV10 against rev-vdW-DF2": {"on_each_member's_sign": {"agree": 4, "disagree": 0, "too_close_to_tell": 1}, "on_each_pair's_order": {"agree": 9, "disagree": 0, "too_close_to_tell": 1}, "mean_difference": -0.004, "mean_absolute_difference_as_percent_of_the_mean_size": 33.1, "mean_absolute_difference_in_changes_between_members_as_percent_of_their_mean_size": 31.0}, "optB88-vdW against rev-vdW-DF2": {"on_each_member's_sign": {"agree": 2, "disagree": 0, "too_close_to_tell": 3}, "on_each_pair's_order": {"agree": 9, "disagree": 0, "too_close_to_tell": 1}, "mean_difference": -0.148, "mean_absolute_difference_as_percent_of_the_mean_size": 61.2, "mean_absolute_difference_in_changes_between_members_as_percent_of_their_mean_size": 10.3}, "RPBE against rev-vdW-DF2": {"on_each_member's_sign": {"agree": 3, "disagree": 1, "too_close_to_tell": 1}, "on_each_pair's_order": {"agree": 8, "disagree": 0, "too_close_to_tell": 2}, "mean_difference": 0.708, "mean_absolute_difference_as_percent_of_the_mean_size": 292.6, "mean_absolute_difference_in_changes_between_members_as_percent_of_their_mean_size": 31.5}}}]}